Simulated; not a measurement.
{"formula": "Sr3IrIn3", "space_group": "C2/m", "property": "relaxed structure and formation energy", "method": {"name": "r²SCAN", "program": "dft", "known_error": "On alloys and other crystals with few anions or none in our tests, it missed measured formation enthalpies by 0.05 eV per atom and volumes by 1.5% on average. Its competing phases and elements may have used any of our builds. Put on one zero, their energies agreed within 0.13 meV per atom in nine of ten, but about one magnetic run in fifty ended in another state."}, "notes": ["A learned potential took the relaxation's first steps, and DFT finished it. No distortion of lower symmetry was looked for, except any that an order of spins or orbitals brings, so the crystal may be unstable against one.", "The values with spin–orbit coupling rest on a further run, with no atom moved. All the others leave it out.", "The hull is built from a list of measured and predicted phases of these elements, in the same method. Most of those were relaxed by a learned potential and then loosely by DFT, which in a few left the potential's cell as it was.", "In our tests the cohesive energies of 22 transition metals missed by 0.4 eV per atom on average, and a compound carries its elements' errors in proportion.", "The states at the Fermi level are averaged over about 0.1 eV.", "A label such as Sr1 counts that element's sites, in the structure's order.", "The formation energy is relative to fcc Sr (ferromagnetic in r²SCAN, unlike the real metal; the moments lower that metal by about 8 meV per Sr atom), fcc Ir and tetragonal In.", "Our list of phases has no other structure of this formula, so none was compared."], "values": {"formation_energy_eV_per_atom": -0.499, "energy_above_hull_meV_per_atom": 37, "cohesive_energy_eV_per_atom": 3.31, "band_gap_eV": 0.0, "states_at_fermi_level_per_eV_per_atom": 0.6, "unenhanced_sommerfeld_coefficient_mJ_per_K2_per_mol_of_atoms": 1.41, "density_g_per_cm3": 6.16, "volume_Å3_per_atom": 30.77, "magnetic_order": "none", "formation_energy_with_spin_orbit_eV_per_atom": -0.495, "band_gap_with_spin_orbit_eV": 0.0, "states_at_fermi_level_with_spin_orbit_per_eV_per_atom": 0.61, "dimensions_of_bonding": 3, "is_polar": false, "nearest_neighbours_Å": {"Ir–In": 2.71, "In–In": 3.07, "Sr–Ir": 3.2, "Sr–In": 3.39}, "neighbours": {"Sr1": "3 Ir (2 at 3.30 and 1 at 3.71 Å), 7 In at 3.40 to 3.73 Å and 4 Sr (1 at 3.85, 2 at 4.11 and 1 at 4.19 Å)", "Sr2": "7 In (1 at 3.46, 4 at 3.48 and 2 at 3.49 Å) and 8 Sr at 4.22 to 4.49 Å", "Sr3": "2 Ir at 3.20 Å, 6 In at 3.39 to 3.59 Å and 7 Sr at 4.11 to 4.35 Å", "Ir": "4 In (2 at 2.71, 1 at 2.74 and 1 at 2.81 Å) and 5 Sr (2 at 3.20, 2 at 3.30 and 1 at 3.71 Å)", "In1": "3 Ir (2 at 2.71 and 1 at 2.81 Å), 2 In at 3.26 Å and 6 Sr at 3.43 to 3.73 Å", "In2": "2 In at 3.07 and 3.11 Å (111° apart) and 7 Sr at 3.46 to 3.59 Å", "In3": "1 Ir at 2.74 Å, 1 In at 3.07 Å and 7 Sr at 3.39 to 3.58 Å"}, "lowest_mixture_of_other_formulas": [{"formula": "SrIn", "space_group": "Fdd2", "share_of_atoms": 0.571, "formation_energy_eV_per_atom": -0.564, "structure_is_from": "the Materials Project"}, {"formula": "SrIn2", "space_group": "P6_3/mmc", "share_of_atoms": 0.214, "formation_energy_eV_per_atom": -0.621, "structure_is_from": "the Materials Project"}, {"formula": "SrIr2", "space_group": "P4_132", "share_of_atoms": 0.214, "formation_energy_eV_per_atom": -0.379, "structure_is_from": "our own calculations"}], "energy_above_that_mixture_meV_per_atom": 37}, "structure": {"cell": {"a": 12.345, "b": 4.352, "c": 16.804, "beta": 107.39}, "sites": [["Sr", "4i", 0.0173, 0, 0.3899], ["Sr", "4i", 0.1147, 0, 0.9194], ["Sr", "4i", 0.245, 0, 0.2483], ["Ir", "4i", 0.287, 0, 0.6208], ["In", "4i", 0.32, 0, 0.4622], ["In", "4i", 0.3952, 0, 0.9209], ["In", "4i", 0.4692, 0, 0.7619]], "relaxed_in": "r²SCAN", "before_relaxation": {"source": "a calculated one from the Alexandria database", "space_group": "C2/m", "cell": {"a": 12.412, "b": 4.301, "c": 17.046, "beta": 106.84}, "sites": [["Sr", "4i", 0.0178, 0, 0.39], ["Sr", "4i", 0.1165, 0, 0.9197], ["Sr", "4i", 0.2454, 0, 0.2495], ["Ir", "4i", 0.2912, 0, 0.6227], ["In", "4i", 0.3216, 0, 0.4625], ["In", "4i", 0.3944, 0, 0.9204], ["In", "4i", 0.4725, 0, 0.7632]]}}, "notes_on_the_results": {"notes": ["No moments survive from a start with parallel spins."]}, "run_times": {"relaxation_and_ground_state": ["The learned potential PET-MAD, first guess at the structure, which DFT may not use (14 atoms): 13 s on 4 vCPUs (AMD EPYC).", "r²SCAN single point, 2 runs (14 atoms): 38 s (90 k-points, light settings) and 43 s (25 k-points, spin-polarised) on 4 vCPUs (Intel Xeon).", "r²SCAN single point, 2 runs (14 atoms): 12 s (90 k-points, spin-polarised, light settings) and 31 s (225 k-points) on 16 vCPUs.", "r²SCAN relaxation (14 atoms, 108 k-points, 6 steps): 25 s on 16 vCPUs (Intel Xeon).", "r²SCAN single point with band energies (14 atoms, 120 k-points, bands at 138 k-points): 44 s on 16 vCPUs (Intel Xeon).", "r²SCAN single point with density of states (14 atoms, 54 k-points, 432-point k-mesh for the density of states): 23 s on 16 vCPUs (Intel Xeon).", "r²SCAN+SOC single point with density of states (14 atoms, 54 k-points, 432-point k-mesh for the density of states): 89 s on 16 vCPUs (Intel Xeon).", "Together these used 66 vCPU-minutes."]}}